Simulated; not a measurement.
{"formula": "Mg3Ni4Ge4", "space_group": "Immm", "property": "relaxed structure and formation energy", "method": {"name": "r²SCAN", "program": "dft", "known_error": "On alloys and other crystals with few anions or none in our tests, it missed measured formation enthalpies by 0.05 eV per atom and volumes by 1.5% on average. Its competing phases and elements may have used any of our builds. Put on one zero, their energies agreed within 0.13 meV per atom in nine of ten, but about one magnetic run in fifty ended in another state."}, "notes": ["A learned potential took the relaxation's first steps, and DFT finished it. No distortion of lower symmetry was looked for, except any that an order of spins or orbitals brings, so the crystal may be unstable against one.", "The hull is built from a list of measured and predicted phases of these elements, in the same method. Most of those were relaxed by a learned potential and then loosely by DFT, which in a few left the potential's cell as it was.", "In our tests the cohesive energies of 22 transition metals missed by 0.4 eV per atom on average, and a compound carries its elements' errors in proportion.", "The states at the Fermi level are averaged over about 0.1 eV.", "A label such as Mg1 counts that element's sites, in the structure's order.", "The formation energy is relative to hcp Mg, ferromagnetic fcc Ni and diamond Ge.", "Our list of phases has no other structure of this formula, so none was compared."], "structure": {"cell": {"a": 3.865, "b": 6.706, "c": 12.531}, "sites": [["Mg", "2a", 0, 0, 0], ["Mg", "4j", 0.5, 0, 0.3734], ["Ni", "8l", 0, 0.307, 0.3232], ["Ge", "4h", 0, 0.1887, 0.5], ["Ge", "4i", 0, 0, 0.2227]], "relaxed_in": "r²SCAN", "before_relaxation": {"source": "a calculated one from the Alexandria database", "space_group": "Immm", "cell": {"a": 3.91, "b": 6.753, "c": 12.694}, "sites": [["Mg", "2a", 0, 0, 0], ["Mg", "4j", 0.5, 0, 0.3732], ["Ni", "8l", 0, 0.3062, 0.3234], ["Ge", "4h", 0, 0.1892, 0.5], ["Ge", "4i", 0, 0, 0.2222]]}}, "values": {"formation_energy_eV_per_atom": -0.288, "energy_above_hull_meV_per_atom": 59, "cohesive_energy_eV_per_atom": 3.86, "band_gap_eV": 0.0, "states_at_fermi_level_per_eV_per_atom": 0.4, "unenhanced_sommerfeld_coefficient_mJ_per_K2_per_mol_of_atoms": 0.94, "density_g_per_cm3": 6.12, "volume_Å3_per_atom": 14.76, "magnetic_order": "none", "dimensions_of_bonding": 3, "is_polar": false, "nearest_neighbours_Å": {"Ni–Ge": 2.35, "Mg–Ge": 2.7}, "neighbours": {"Mg1": "6 Ge (2 at 2.79 and 4 at 2.84 Å) and 8 Ni at 3.21 Å", "Mg2": "6 Ge (2 at 2.70 and 4 at 2.80 Å), 6 Ni (2 at 2.78 and 4 at 2.89 Å) and 1 Mg at 3.17 Å", "Ni": "4 Ge (1 at 2.35, 2 at 2.40 and 1 at 2.41 Å), 3 Ni (1 at 2.59 and 2 at 2.77 Å) and 5 Mg (1 at 2.78, 2 at 2.89 and 2 at 3.21 Å)", "Ge1": "2 Ni at 2.35 Å, 1 Ge at 2.53 Å and 6 Mg (4 at 2.80 and 2 at 2.84 Å)", "Ge2": "6 Ni (4 at 2.40 and 2 at 2.41 Å) and 3 Mg (2 at 2.70 and 1 at 2.79 Å)"}, "lowest_mixture_of_other_formulas": [{"formula": "Mg4Ni7Ge6", "space_group": "Im-3m", "share_of_atoms": 0.515, "formation_energy_eV_per_atom": -0.354, "structure_is_by_analogy": true}, {"formula": "MgNiGe", "space_group": "Pnma", "share_of_atoms": 0.455, "formation_energy_eV_per_atom": -0.363, "structure_is_from": "the Materials Project"}, {"formula": "Ge", "share_of_atoms": 0.03}], "energy_above_that_mixture_meV_per_atom": 59}, "notes_on_the_results": {"notes": ["No lower state came from starting with parallel or opposed spins."]}, "run_times": {"relaxation_and_ground_state": ["The learned potential PET-OMat, first guess at the structure, which DFT may not use (11 atoms): 10 s on 4 vCPUs (AMD EPYC).", "r²SCAN single point, 8 runs (11 atoms): from 10 s (72 k-points, spin-polarised) to 50 s (192 k-points, spin-polarised, light settings) on 4 vCPUs (Intel Xeon), summing to 4.2 min.", "r²SCAN single point, 3 runs (spin-polarised, light settings): from 9 s to 12 s (both of those: 22 atoms, 96 k-points) on 16 vCPUs, summing to 31 s.", "r²SCAN relaxation, 2 runs (11 atoms): 11 s (240 k-points, 5 steps) and 26 s (540 k-points, 4 steps) on 16 vCPUs (Intel Xeon).", "r²SCAN single point with band energies (11 atoms, 300 k-points, bands at 233 k-points): 16 s on 16 vCPUs (Intel Xeon).", "Together these used 40 vCPU-minutes."]}}